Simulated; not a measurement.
{"formula": "La3YSc3Se8", "space_group": "R-3m", "property": "Bader charges", "method": {"name": "r²SCAN+rVV10, with Bader's analysis of the density", "program": "our DFT code", "known_error": "In our tests on over 100 crystals, our DFT code's and VASP's mean charges of an element differed by 0.01 e in the median, and by about 0.3 e at most, in perchlorates, where our DFT code's match a calculation with all the electrons."}, "notes": ["Sites are numbered by element in the order of the structure's list, and are given only where an element's atoms differ by 0.05 e or more.", "A Bader charge is not an oxidation state: in a salt it's usually smaller, and in an alloy it also counts how the atoms share the space.", "Our own script averages the atoms' charges, and gives any maximum of the density on a bond between two like atoms of a non-metal or metalloid to those atoms.", "Electrons between the atoms, as in an electride, count as an atom's unless the density has a maximum there."], "structure": {"cell": {"a": 8.011, "c": 20.403}, "sites": [["La", "9d", 0.5, 0, 0.5], ["Y", "3a", 0, 0, 0], ["Sc", "9e", 0.5, 0, 0], ["Se", "6c", 0, 0, 0.2611], ["Se", "18h", 0.1585, 0.8415, 0.5905]], "relaxed_in": "r²SCAN+rVV10", "starting_structure": "a calculated one from the Alexandria database"}, "values": {"mean_charges_e": {"La": 1.55, "Y": 1.82, "Sc": 1.66, "Se": -1.43}, "charges_of_unlike_sites_e": {"Se1": -1.51, "Se2": -1.41}, "mean_basin_volumes_Å3": {"La": 22.9, "Y": 15.4, "Sc": 11.5, "Se": 32.4}}, "ground_state": {"method": "r²SCAN+rVV10", "program": "our DFT code", "energy_above_hull_meV_per_atom": 31, "magnetic_order": "none"}, "run_times": {"this_property": ["Our DFT code, r²SCAN+rVV10 single point with Bader charges (15 atoms, 6×6×6 k-mesh): 19 s on 16 vCPUs (Intel Xeon)."]}}